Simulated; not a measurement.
{"formula": "CrPd12Cu3", "space_group": "P4/mmm", "property": "orbital make-up of the electronic states", "method": {"name": "r²SCAN, with Löwdin's projections of the states", "program": "our DFT code", "known_error": "In our tests on 61 crystals, our DFT code and VASP agreed within 0.05 eV on a centre and 1 point on a share nine times in ten, but another choice of orbitals often changes a share by 10 to 60% of itself, and typically moves a centre by 0.1 eV, or by 0.3 for an early metal's d and 0.7 for a metal's p."}, "notes": ["Our DFT code projects the states on free atoms' orbitals, made orthogonal by Löwdin's method, and our own script averages over energy, so counts and shares are approximate.", "A shell's centre is the mean energy of the middle 80% of its filled states, over all its element's atoms, and its marks are the means around their 10% and 90% points. Its count includes its share of the bonds, so a formally empty shell has one too.", "Energies are from the Fermi level, and states are counted down to −12 eV, or −17 for Cr 3d. A shell may have gaps between its marks, so its centre is a mean and needn't be a level. Weight in a distant band can pull a mark far out, and the centre too.", "Densities of states are of both spins, and are converged to about 5%, except beside narrow peaks and in dips. Those at the Fermi level are averaged over about 0.1 eV, so beside a steep edge they take in its tail.", "The rest of the states lies in shells that aren't named, such as most elements' outer s, or in no orbital, as between the atoms. Most metals' empty p shells aren't projected on, so their neighbours' counts and shares take in part of that weight.", "The remaining notes are on the crystal's structure and ground state.", "r²SCAN puts the magnetic metals Cr, Fe and Co too low in energy beside many of their compounds, so one that has been made can seem unstable, most of all where that element is among its competing phases.", "r²SCAN can give a metal moments that are too large, or that the real one lacks, and can choose the wrong order."], "values": {"filled_shells": {"Cr 3d": {"electrons_per_atom": 4.8, "centre_eV": -1.82, "lower_mark_eV": -4.4, "upper_mark_eV": -0.2}, "Pd 4d": {"electrons_per_atom": 9.3, "centre_eV": -2.7, "lower_mark_eV": -4.7, "upper_mark_eV": -0.6}, "Cu 3d": {"electrons_per_atom": 9.8, "centre_eV": -2.02, "lower_mark_eV": -3.7, "upper_mark_eV": -0.8}}, "states_at_the_fermi_level_per_eV_per_atom": 1.15, "mean_states_per_eV_per_atom_in_ranges_from_the_fermi_level": {"−1.5 to 0 eV": 1.76, "−0.3 to 0 eV": 1.27, "0 to 0.3 eV": 0.84, "0 to 1.5 eV": 0.42}, "shares_at_the_fermi_level_percent": {"Pd 4d": 82, "Cr 3d": 8, "Cu 3d": 3, "the rest": 8}, "states_at_the_fermi_level_per_eV_per_atom_of_its_element": {"Cr 3d": 1.45, "Pd 4d": 1.26, "Cu 3d": 0.17}}, "structure": {"cell": {"a": 3.853, "c": 15.389}, "sites": [["Cr", "1a", 0, 0, 0], ["Pd", "1c", 0.5, 0.5, 0], ["Pd", "1d", 0.5, 0.5, 0.5], ["Pd", "2h", 0.5, 0.5, 0.2519], ["Pd", "4i", 0, 0.5, 0.1271], ["Pd", "4i", 0, 0.5, 0.3762], ["Cu", "1b", 0, 0, 0.5], ["Cu", "2g", 0, 0, 0.2525]], "relaxed_in": "r²SCAN", "starting_structure": "a calculated one from the Alexandria database"}, "ground_state": {"method": "r²SCAN", "program": "our DFT code", "energy_above_hull_meV_per_atom": 6, "magnetic_order": "antiferromagnetic"}, "notes_on_the_results": {"notes": ["Within 1.5 eV of the Fermi level the density of states, per eV and atom and averaged over about 0.1 eV, is highest (2.35) at −0.70 eV. Within 1.5 eV of the Fermi level it is lowest (0.25) at the upper end of that range."]}, "run_times": {"this_property": ["Our DFT code, r²SCAN single point with density of states (32 atoms, 7×7×7 k-mesh, 12×12×12 k-mesh for the density of states, spin-polarised): 4.6 min on 16 vCPUs (AMD EPYC)."]}}